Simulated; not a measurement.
{"material": "amorphous SiO₂/largely crystalline HfO₂ with an oxide layer of 75% Ta and 25% Ga", "family": "dipole layers between amorphous silica and largely crystalline hafnia", "design": {"dopant": "Ga", "codopant": "Ta", "share": 75}, "added_cations_1e14_per_cm2": {"Ga": 1.81, "Ta": 5.44}, "method": "Learned potentials made this structure. NEP89 quenched the two films, and PET-MAD relaxed them, and then, with every mass set to 25 u, melted the middle of the stack at 5000 K, held it at 3200 K for 4.5 ps, cooled it to 1400 K in 9 ps and then to 100 K, and relaxed it. r²SCAN at 500 eV (PAW, Γ point, dipole correction) then relaxed it for up to 12 steps, towards 0.12 eV/Å. Atoms tagged 0 stayed where the potentials put them, and those tagged 2 moved as one body. The undoped stacks' and crystalline oxides' values were calculated beforehand in the DFT code, with the same PAW files. A threshold shift is the vacuum step of a blank, which is the same stack with a layer of HfO₂, less this stack's.", "check_against_measurements": "This method missed its check: for six elements, differences between mean shifts were 0.32 V off, where 0.25 was allowed and predicting no change gives 0.44. That supports a large change's direction, and not its size. The other quantities are unchecked. No measured shift was compared for Ga.", "limits": "There is no silicon channel, gate metal or fixed charge, and the layer was put at the interface by hand. The potentials have no explicit long-range electrostatics. PET-MAD's energies favour large dipoles more than r²SCAN's do, so it probably exaggerates differences between layers. The slab's free faces can set its gap. The melt's height is fixed by an assumed volume for each oxide, which the added thickness mostly repeats.", "note": "This is one small glass. Its step scatters from glass to glass by 0.6 to 1.2 V, depending on the layer, so only the mean of many is a prediction. A state's shares are as the DFT code divides it among the atoms, and another division would give other shares.", "zero_of_the_shifts": "The blank only adds HfO₂ to HfO₂, which should shift nothing, yet its vacuum step lies 0.26 ± 0.05 V from that of the stack with no layer, for an unknown cause. So the zero of these shifts is unsure by about that much, and those from the blank were mostly more negative than the measured ones. This layer's mean shift is negative from the blank and positive from the stack with no layer, so the calculation doesn't show which way it moves a threshold.", "threshold_shift_of_all_cells_V": {"mean": -0.124, "standard_error": 0.075, "cells": 127, "mean_from_the_stack_with_no_layer": 0.145}, "r2SCAN": {"vacuum_step_hafnia_less_silica_eV": -0.706, "slab_gap_eV": 3.527, "highest_filled_state_shares": {"Si": 0.0, "O": 0.95, "Hf": 0.05, "Ga": 0.0, "Ta": 0.0}, "lowest_empty_state_shares": {"Si": 0.01, "O": 0.35, "Hf": 0.04, "Ga": 0.01, "Ta": 0.59}, "threshold_shift_V": -0.822, "largest_force_left_eV_per_angstrom": 0.075, "dopants": {"Ga": {"effective_coordination_number": 4.09, "oxygen_bond_angstrom": 1.861, "share_of_its_oxygens_on_Si": 0.11, "share_of_its_oxygens_on_Hf": 0.67}, "Ta": {"effective_coordination_number": 4.73, "oxygen_bond_angstrom": 1.916, "share_of_its_oxygens_on_Si": 0.33, "share_of_its_oxygens_on_Hf": 0.33}}, "Si_O_Si_bridges": 43, "oxygens_on_one_Si": 10, "O_O_bonds": 0}, "structure_from_the_learned_potentials": {"cell_angstrom": [10.5, 10.5, 30.0], "elements": "Si O O O O O O O O O Si O Si O O Si Si Si O O O O Si O O O O O Si O O Si O O O Si Si O O O O O O O O Si O Si O O Si Si Si O Si Si Si Si O O Si O O Si O O O Si O O Si O O O Hf Hf Hf O O Hf Hf O O O O Hf O O O Hf O O Hf O O O Hf O O Hf Hf Hf O Hf O O O O Hf O Hf O O O Hf Hf O O O O Hf O Hf O Hf O O O O Hf O O O O O O O Hf O O O O Hf Hf O Ga Ta O O O O Ta O O O Ta O O O O O Ta Ta Ga O O O O Ta O", "tags": "10111111100010110000100100100100111111000100100010111111100011001100011121121111111122221112121212122121122122222111212221212212122211211121122211111111111111111111111111", "positions_angstrom": [[6.779, 4.377, 11.66], [1.604, 3.578, 8.853], [9.134, 1.573, 9.766], [1.755, 2.149, 11.067], [7.913, 5.5, 11.842], [8.128, 9.644, 10.002], [7.294, 10.058, 12.87], [5.806, 4.694, 10.421], [5.349, 9.32, 11.082], [5.848, 6.997, 9.215], [1.526, 3.075, 7.32], [8.261, 9.441, 5.588], [9.041, 2.416, 11.123], [1.726, 1.472, 7.254], [9.12, 8.003, 11.985], [2.289, 6.315, 11.082], [8.939, 3.014, 6.235], [4.393, 4.19, 7.262], [9.164, 0.213, 7.712], [5.529, 4.785, 6.203], [4.02, 0.959, 10.665], [5.599, 0.946, 6.417], [9.341, 0.075, 6.094], [8.818, 6.548, 13.98], [7.541, 5.536, 7.773], [2.897, 3.779, 6.656], [3.852, 2.55, 12.675], [0.413, 10.182, 5.832], [8.28, 0.438, 9.032], [1.86, 6.732, 12.621], [4.138, 5.215, 8.494], [7.196, 8.347, 6.221], [1.93, 4.755, 11.092], [6.614, 7.552, 12.617], [0.093, 9.088, 10.178], [9.136, 8.463, 10.44], [1.513, 8.708, 9.53], [5.864, 4.24, 12.982], [1.435, 9.415, 8.072], [3.192, 10.084, 6.184], [8.231, 4.339, 5.531], [9.217, 1.455, 12.396], [5.116, 2.912, 7.957], [6.744, 0.899, 8.747], [8.61, 7.063, 9.752], [7.1, 5.345, 6.213], [7.702, 2.66, 7.258], [7.386, 6.855, 8.717], [2.853, 9.219, 10.261], [7.171, 6.848, 5.533], [1.195, 3.506, 10.415], [4.883, 5.829, 9.776], [3.015, 1.491, 11.805], [7.553, 3.033, 11.26], [4.27, 9.988, 10.045], [8.092, 6.909, 12.587], [6.054, 9.082, 12.548], [1.708, 10.411, 6.816], [7.702, 8.119, 7.75], [9.097, 1.572, 5.443], [5.106, 2.957, 13.626], [4.632, 3.194, 15.115], [4.488, 10.1, 8.413], [6.295, 1.896, 7.555], [1.571, 7.087, 9.834], [2.312, 0.343, 12.792], [5.653, 8.899, 6.238], [4.717, 10.113, 6.804], [10.487, 3.394, 6.745], [3.884, 6.463, 10.868], [4.39, 9.256, 15.279], [5.015, 9.14, 13.801], [4.645, 6.011, 24.557], [0.945, 5.86, 20.861], [10.22, 9.821, 19.461], [6.084, 9.514, 23.03], [3.143, 3.384, 16.374], [2.764, 5.191, 15.19], [8.739, 9.398, 20.714], [7.436, 0.602, 20.319], [7.35, 7.812, 20.315], [7.467, 5.438, 16.203], [6.63, 2.581, 20.814], [6.544, 5.982, 20.927], [2.204, 6.013, 24.506], [0.834, 2.513, 23.025], [9.896, 9.512, 24.557], [4.969, 0.764, 22.739], [1.086, 2.819, 16.873], [0.159, 6.046, 19.026], [1.109, 0.782, 18.81], [10.218, 7.763, 22.742], [5.124, 9.551, 18.773], [4.97, 7.762, 22.744], [8.821, 6.664, 19.658], [10.22, 4.264, 22.741], [0.104, 2.6, 18.707], [2.204, 2.513, 24.498], [1.959, 2.388, 14.736], [8.75, 4.261, 24.134], [6.087, 2.512, 23.035], [2.363, 4.307, 20.541], [9.896, 6.012, 24.557], [5.057, 2.764, 18.864], [9.193, 2.786, 17.058], [4.969, 4.261, 22.743], [2.245, 0.76, 22.543], [3.636, 2.664, 20.277], [0.835, 6.013, 23.031], [2.204, 9.516, 24.504], [3.497, 4.26, 24.131], [7.454, 2.515, 24.513], [7.497, 4.258, 22.55], [6.154, 9.522, 20.818], [7.628, 4.378, 20.466], [4.022, 6.394, 18.461], [7.497, 0.768, 22.55], [1.026, 2.555, 20.842], [7.496, 7.762, 22.549], [4.644, 9.512, 24.554], [3.498, 0.761, 24.129], [9.33, 4.125, 19.446], [6.084, 6.011, 23.033], [4.236, 4.534, 17.723], [3.498, 7.761, 24.132], [7.454, 9.516, 24.504], [6.024, 0.99, 18.831], [2.247, 4.264, 22.544], [8.377, 8.187, 16.338], [8.749, 7.762, 24.133], [9.898, 2.511, 24.554], [10.218, 0.762, 22.739], [6.758, 4.025, 18.636], [8.55, 2.881, 14.582], [4.645, 2.51, 24.557], [3.852, 1.979, 17.552], [9.15, 1.168, 19.421], [2.329, 0.859, 20.463], [7.454, 6.014, 24.506], [1.32, 4.254, 18.859], [3.811, 10.292, 19.966], [2.247, 7.762, 22.548], [0.834, 9.513, 23.029], [8.75, 0.762, 24.133], [0.331, 8.239, 18.303], [8.169, 4.261, 17.462], [1.404, 5.921, 14.307], [10.35, 1.006, 14.713], [3.735, 5.688, 20.183], [0.605, 7.117, 15.527], [2.041, 6.44, 17.806], [1.855, 8.22, 16.953], [5.64, 7.568, 18.977], [3.563, 0.163, 15.26], [0.232, 4.473, 14.389], [7.932, 1.126, 13.86], [1.252, 9.76, 16.002], [1.032, 9.75, 20.887], [3.309, 8.052, 15.548], [6.205, 1.766, 13.595], [5.472, 9.342, 16.536], [10.283, 2.788, 15.346], [1.82, 0.552, 14.608], [7.342, 9.623, 16.742], [7.806, 0.361, 15.556], [10.144, 3.586, 10.871], [7.436, 9.475, 18.574], [9.792, 5.479, 17.209], [8.91, 6.55, 15.845], [3.342, 8.573, 18.08]]}, "structure_after_r2SCAN": {"cell_angstrom": [10.5, 10.5, 30.0], "elements": "Si O O O O O O O O O Si O Si O O Si Si Si O O O O Si O O O O O Si O O Si O O O Si Si O O O O O O O O Si O Si O O Si Si Si O Si Si Si Si O O Si O O Si O O O Si O O Si O O O Hf Hf Hf O O Hf Hf O O O O Hf O O O Hf O O Hf O O O Hf O O Hf Hf Hf O Hf O O O O Hf O Hf O O O Hf Hf O O O O Hf O Hf O Hf O O O O Hf O O O O O O O Hf O O O O Hf Hf O Ga Ta O O O O Ta O O O Ta O O O O O Ta Ta Ga O O O O Ta O", "tags": "10111111100010110000100100100100111111000100100010111111100011001100011121121111111122221112121212122121122122222111212221212212122211211121122211111111111111111111111111", "positions_angstrom": [[6.768, 4.458, 11.687], [1.604, 3.578, 8.853], [9.079, 1.598, 9.785], [1.738, 2.27, 11.105], [7.839, 5.641, 11.863], [8.123, 9.639, 9.978], [7.259, 10.302, 12.853], [5.838, 4.69, 10.394], [5.336, 9.449, 11.101], [5.848, 6.997, 9.215], [1.526, 3.075, 7.32], [8.261, 9.441, 5.588], [9.04, 2.468, 11.13], [1.726, 1.472, 7.254], [9.092, 8.079, 11.969], [2.3, 6.387, 11.082], [8.939, 3.014, 6.235], [4.393, 4.19, 7.262], [9.164, 0.213, 7.712], [5.529, 4.785, 6.203], [3.967, 1.054, 10.633], [5.599, 0.946, 6.417], [9.341, 0.075, 6.094], [8.784, 6.728, 13.994], [7.541, 5.536, 7.773], [2.897, 3.779, 6.656], [3.878, 2.635, 12.68], [0.413, 10.182, 5.832], [8.28, 0.438, 9.032], [1.869, 6.902, 12.58], [4.138, 5.215, 8.494], [7.196, 8.347, 6.221], [1.866, 4.851, 11.09], [6.593, 7.757, 12.682], [0.1, 9.099, 10.18], [9.14, 8.472, 10.417], [1.526, 8.746, 9.536], [5.815, 4.381, 12.975], [1.435, 9.415, 8.072], [3.192, 10.084, 6.184], [8.231, 4.339, 5.531], [9.287, 1.542, 12.413], [5.116, 2.912, 7.957], [6.744, 0.899, 8.747], [8.632, 7.065, 9.731], [7.1, 5.345, 6.213], [7.702, 2.66, 7.258], [7.386, 6.855, 8.717], [2.84, 9.295, 10.282], [7.171, 6.848, 5.533], [1.166, 3.589, 10.407], [4.891, 5.822, 9.774], [3.008, 1.602, 11.812], [7.567, 3.098, 11.385], [4.252, 10.071, 10.05], [8.033, 7.046, 12.611], [6.038, 9.288, 12.58], [1.708, 10.411, 6.816], [7.702, 8.119, 7.75], [9.097, 1.572, 5.443], [5.064, 3.127, 13.679], [4.525, 3.515, 15.113], [4.488, 10.1, 8.413], [6.295, 1.896, 7.555], [1.624, 7.132, 9.796], [2.283, 0.506, 12.825], [5.653, 8.899, 6.238], [4.717, 10.113, 6.804], [10.487, 3.394, 6.745], [3.902, 6.452, 10.876], [4.343, 9.606, 15.284], [4.988, 9.392, 13.823], [4.524, 6.516, 24.585], [0.832, 6.333, 20.883], [10.135, 10.287, 19.485], [5.963, 10.019, 23.058], [3.081, 3.757, 16.408], [2.719, 5.587, 15.267], [8.649, 9.871, 20.73], [7.357, 1.094, 20.365], [7.242, 8.289, 20.342], [7.433, 5.736, 16.216], [6.517, 3.086, 20.843], [6.394, 6.48, 20.961], [2.083, 6.518, 24.534], [0.713, 3.018, 23.053], [9.775, 10.018, 24.585], [4.848, 1.269, 22.767], [1.04, 3.221, 16.9], [0.059, 6.498, 19.06], [1.033, 1.235, 18.839], [10.097, 8.268, 22.77], [5.036, 10.03, 18.793], [4.85, 8.267, 22.772], [8.667, 7.023, 19.733], [10.099, 4.769, 22.769], [0.029, 3.038, 18.724], [2.083, 3.018, 24.526], [1.909, 2.73, 14.741], [8.629, 4.766, 24.162], [5.966, 3.018, 23.063], [2.25, 4.769, 20.572], [9.775, 6.517, 24.585], [4.978, 3.22, 18.928], [9.126, 3.182, 17.039], [4.849, 4.766, 22.771], [2.124, 1.265, 22.571], [3.53, 3.136, 20.315], [0.714, 6.519, 23.059], [2.083, 10.021, 24.532], [3.377, 4.765, 24.159], [7.334, 3.02, 24.541], [7.377, 4.763, 22.578], [6.066, 10.015, 20.83], [7.529, 4.922, 20.498], [3.948, 6.822, 18.491], [7.376, 1.273, 22.578], [0.916, 3.03, 20.86], [7.376, 8.267, 22.577], [4.524, 10.017, 24.582], [3.377, 1.266, 24.157], [9.202, 4.535, 19.42], [5.963, 6.516, 23.061], [4.146, 4.951, 17.755], [3.378, 8.266, 24.16], [7.333, 10.021, 24.532], [5.967, 1.449, 18.866], [2.127, 4.769, 22.573], [8.247, 8.482, 16.321], [8.628, 8.267, 24.161], [9.777, 3.016, 24.582], [10.097, 1.267, 22.767], [6.653, 4.506, 18.682], [8.55, 3.154, 14.479], [4.524, 3.015, 24.585], [3.795, 2.388, 17.611], [9.062, 1.62, 19.435], [2.238, 1.331, 20.499], [7.334, 6.519, 24.534], [1.209, 4.712, 18.889], [3.719, 10.772, 19.984], [2.126, 8.267, 22.576], [0.714, 10.018, 23.057], [8.629, 1.267, 24.162], [0.231, 8.662, 18.347], [8.112, 4.64, 17.545], [1.373, 6.28, 14.342], [10.339, 1.343, 14.761], [3.636, 6.14, 20.205], [0.541, 7.502, 15.527], [1.969, 6.864, 17.865], [1.783, 8.624, 16.996], [5.533, 8.039, 19.016], [3.561, 0.535, 15.243], [0.207, 4.834, 14.451], [7.946, 1.356, 13.869], [1.229, 10.181, 16.063], [0.925, 10.237, 20.922], [3.233, 8.434, 15.581], [6.178, 1.96, 13.789], [5.416, 9.731, 16.542], [10.237, 3.131, 15.358], [1.796, 0.89, 14.621], [7.279, 9.946, 16.766], [7.894, 0.611, 15.563], [10.101, 3.655, 10.798], [7.35, 9.876, 18.59], [9.749, 5.883, 17.248], [8.859, 6.867, 15.854], [3.256, 9.03, 18.096]]}, "run_times": ["melt and quench of 2 cells with the learned potential PET-MAD, 64 runs (170 atoms): 2,412 to 5,219 s each on 4 vCPUs (AMD EPYC, Intel Xeon).", "r²SCAN relaxation, 128 runs (170 atoms): 120 to 754 s each on 16 vCPUs (AMD EPYC, Intel Xeon).", "HSE06 single point, 4 runs (170 atoms): 473 to 785 s each on 16 vCPUs (AMD EPYC, Intel Xeon)."]}